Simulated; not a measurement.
{"material": "amorphous Bi₃₉Ta₃₇Zr₂₄ oxide", "nominal_atomic_percent": {"Bi": 13.04, "O": 66.56, "Ta": 12.37, "Zr": 8.03}, "how_its_cells_were_made": "The learned potential PET-MAD-S 1.6 cooled 6 melts of about 101 atoms (starting temperature 4200 to 4500 K) at 92 to 99 K/ps, with its pressure corrected to DFT's, to 45% of their starting temperature, and then to 300 K in a few ps. VASP, in r²SCAN+rVV10 without spin, then relaxed each glass's atoms and volume at 0 K. Springs kept the hot anions from pairing. So fast a quench leaves more disorder than a real glass has, and the composition may really crystallise or unmix.", "cell": "Number 4 of 6. One cell's values scatter about the glass's.", "atoms_in_the_cell": {"Bi": 12, "O": 64, "Ta": 12, "Zr": 8}, "structure": {"method": "A learned potential's quench, last relaxed in r²SCAN+rVV10 by our DFT code.", "cubic_cell_side_angstrom": 10.987, "positions_angstrom": {"Bi": [[10.37, 10.01, 5.36], [3.26, 7.39, 10.02], [0.27, 10.58, 2.17], [2.01, 2.54, 3.8], [6.25, 6.37, 0.86], [5.97, 7.91, 4.74], [1.77, 2.86, 10.42], [10.09, 4.75, 1.5], [3.05, 10.03, 4.99], [10.36, 5.67, 5.16], [2.41, 7.49, 2.4], [3.51, 2.27, 7.14]], "O": [[8.65, 0.88, 5.45], [7.17, 2.77, 3.58], [9.25, 8.17, 0.99], [8.61, 3.63, 10.88], [1.4, 9.47, 3.62], [9.93, 1.38, 10.2], [10.57, 7.78, 6.04], [2.81, 4.06, 5.64], [8.22, 5.68, 1.98], [1.58, 9.57, 6.47], [6.46, 10.64, 4.25], [4.06, 6.52, 1.21], [5.76, 4.99, 2.41], [2.0, 0.56, 10.41], [8.33, 9.31, 6.17], [9.61, 6.08, 10.26], [10.8, 7.63, 8.45], [6.89, 7.74, 2.7], [9.49, 9.23, 3.51], [10.86, 9.77, 9.97], [4.04, 2.97, 3.15], [7.67, 4.0, 5.73], [6.58, 2.07, 0.85], [6.92, 7.16, 7.21], [6.12, 1.6, 6.28], [10.91, 3.7, 8.59], [4.68, 0.18, 2.26], [3.54, 3.01, 9.27], [5.03, 6.18, 9.43], [2.93, 9.33, 1.04], [2.15, 4.46, 1.05], [7.3, 10.89, 8.1], [5.21, 4.14, 7.03], [6.04, 2.19, 8.85], [2.01, 0.88, 2.15], [8.34, 0.8, 2.39], [2.17, 8.82, 8.68], [10.64, 2.77, 5.7], [0.92, 7.42, 0.3], [10.87, 0.82, 3.81], [1.87, 6.7, 5.58], [8.4, 6.56, 4.55], [2.62, 1.18, 5.2], [4.23, 6.77, 6.74], [4.89, 8.82, 9.57], [8.63, 8.6, 9.19], [9.45, 4.16, 3.65], [7.14, 4.7, 8.48], [8.67, 2.62, 7.92], [2.12, 6.27, 8.29], [10.56, 6.62, 3.0], [5.46, 9.84, 6.61], [3.58, 2.37, 0.74], [3.48, 0.15, 8.0], [9.35, 5.69, 7.29], [10.03, 2.45, 1.81], [3.89, 7.82, 4.12], [3.07, 5.39, 3.33], [5.58, 5.73, 4.85], [1.44, 1.76, 7.87], [4.74, 0.49, 10.49], [5.12, 4.27, 0.17], [10.43, 0.25, 7.75], [7.91, 0.08, 10.9]], "Ta": [[3.49, 5.74, 5.18], [7.05, 10.84, 6.07], [10.38, 7.9, 10.42], [6.89, 3.13, 7.16], [5.63, 5.92, 7.74], [8.9, 7.62, 2.79], [10.55, 2.22, 7.44], [3.9, 4.31, 1.78], [8.66, 1.79, 0.56], [1.36, 7.62, 7.32], [5.19, 2.47, 10.47], [3.38, 0.14, 0.92]], "Zr": [[9.27, 2.13, 3.92], [6.38, 1.1, 2.81], [1.45, 10.72, 8.65], [8.97, 10.64, 9.33], [8.88, 7.68, 7.39], [5.26, 10.41, 8.66], [9.12, 4.59, 9.03], [7.23, 4.82, 3.84]]}}, "density": {"method": "The volume that VASP's r²SCAN+rVV10 gave after the learned potential's quench.", "known_error": "It was 4% from the measured density (root mean square) in 45 oxide glasses and dense films.", "g_per_cm3": 8.05}, "thermal_conductivity": {"method": "Calculated by the harmonic theory of Allen and Feldman, in r²SCAN+rVV10 without spin, by our plane-wave PAW DFT code. That relaxed the cell's atoms again at its volume, to 0.003 eV/Å, and found its force constants by perturbation theory, at 500 eV and Γ. They were interpolated to 4×4×4 wavevectors, with the long-ranged forces of the Born charges. A mode's diffusivity sums its couplings to the others by the heat flux, and we gave that sum's delta function a Gaussian's standard deviation of 1 meV, which is four spacings of the lower half of the modes. The modes have Bose–Einstein statistics, and the structure is frozen at every temperature. Anharmonicity, the long free paths of sound waves, any electrons' heat and a film's interfaces are left out.", "known_error": "It usually reads low, and it failed its check on films. For about 55 bulk oxide glasses at room temperature, it gave a median 0.8 of the measured value, and 0.65 to 1.1 for eight in ten. About a quarter of those were measured as diffusivities, which we multiplied by our own heat capacities. For 19 oxide and nitride films the median was 0.8 too, but that range was 0.5 to 1.6, and it predicted the changes between one laboratory's films no better than assuming none. In–Zn and In–Ga–Zn oxides read 0.45 to 0.75, and no oxide of Hf or Zr could be checked. Other temperatures are nearly unchecked, and the cold values can be much lower still, as Si₃N₄'s was at 100 K.", "at_300_k_w_per_m_k": 0.714, "along_x_y_and_z_at_300_k_w_per_m_k": [0.66, 0.717, 0.765], "by_temperature_w_per_m_k": {"100 K": 0.348, "150 K": 0.486, "200 K": 0.588, "250 K": 0.661, "300 K": 0.714, "400 K": 0.779, "500 K": 0.816, "600 K": 0.838}}, "dielectric_response": {"method": "Perturbation theory in r²SCAN+rVV10 by our DFT code, on a shifted 2×2×2 mesh, with the ions' part from the harmonic modes at Γ. One soft mode can dominate that part in a cell.", "known_error": "These weren't themselves checked against measurements. In 356 oxide cells both constants were a median 2% above those of a method in VASP, whose static constant erred by about 25% against measured oxides. That one was 1.6 to 1.8 times too high for five of nine films with much La or Zr, and only 0.4 to 0.6 of the four highest measured constants, those of Nb₂O₅, SrTa₂O₆, LaLuO₃ and a bismuth borate.", "electronic_dielectric_constant": 5.02, "static_dielectric_constant": 31.9, "mean_born_charges_e": {"Bi": 4.51, "O": -2.65, "Ta": 6.08, "Zr": 5.33}}, "run_times": ["r²SCAN+rVV10 relaxation, perturbation theory with a field and Allen–Feldman sums in our DFT code (96 atoms): 658 s on 16 vCPUs (AMD EPYC)."]}